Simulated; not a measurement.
{"formula": "Rb2CoMnS4", "space_group": "Fddd", "property": "electric field gradients and quadrupole couplings", "method": {"name": "r²SCAN+rVV10", "program": "dft", "known_error": "In our tests on 74 crystals, none a known magnet or with a U, 83 quadrupole couplings lay typically 10% from the measured ones, but small ones can be far off, and in four salts with nearly degenerate d orbitals Fe's Mössbauer splittings were mostly 1.6 to 3 times too large."}, "notes": ["The gradients are for atoms at rest. Vzz is the tensor's principal value of largest size. A coupling is the size of eQVzz/h, for the isotope's tabulated quadrupole moment Q (Stone, IAEA, INDC(NDS)-0833, 2021).", "The gradients are those of the magnetic state, whose order, uneven filling of the orbitals or slight distortion can give a site a gradient or an asymmetry that the structure's symmetry forbids. Where it makes a site's atoms differ, the largest is given. An NQR line leaves out the hyperfine field of that order, which would split it.", "The remaining notes are on the crystal's structure and ground state.", "r²SCAN+rVV10 can give a metal moments that are too large, or that the real one lacks, and can choose the wrong order."], "caution": "Some of these results are doubtful; see the notes after them.", "structure": {"origin_choice": 2, "cell": {"a": 5.341, "b": 13.243, "c": 23.13}, "sites": [["Rb", "16g", 0.125, 0.125, 0.4467], ["Co", "8a", 0.125, 0.125, 0.125], ["Mn", "8b", 0.125, 0.125, 0.625], ["S", "32h", 0.1275, 0.28, 0.9286]], "relaxed_in": "r²SCAN+rVV10", "starting_structure": "a calculated one from the Alexandria database"}, "values": {"sites": {"Rb": {"Vzz_1e21_V_per_m2": 1.9, "asymmetry": 0.96, "isotope": "87Rb", "quadrupole_coupling_size_MHz": 6.13, "highest_NQR_line_MHz": 3.5}, "Co": {"Vzz_1e21_V_per_m2": -4.9, "asymmetry": 0.03, "Vzz_axis": "along a", "isotope": "59Co", "quadrupole_coupling_size_MHz": 49.8, "highest_NQR_line_MHz": 10.7}, "Mn": {"Vzz_1e21_V_per_m2": -1.21, "asymmetry": 0.39, "isotope": "55Mn", "quadrupole_coupling_size_MHz": 9.63, "highest_NQR_line_MHz": 2.81}, "S": {"Vzz_1e21_V_per_m2": -5.37, "asymmetry": 0.59, "isotope": "33S", "quadrupole_coupling_size_MHz": 9.0, "highest_NQR_line_MHz": 4.76}}}, "ground_state": {"method": "r²SCAN+rVV10", "program": "dft", "energy_above_hull_meV_per_atom": 12, "magnetic_order": "ferrimagnetic", "kind_of_order_is_decided_in_this_method": false}, "notes_on_the_results": {"notes": ["By Löwdin's projections, Co's d orbitals hold 7.48 electrons, and dxy + dx²−y² − (dxz + dyz)/2 − dz² is −0.10, with z along the axis of Vzz. These counts move charge from anions to cations, so they compare only between sites with like neighbours, and to about 0.03 electron. A positive imbalance makes Vzz more positive, but uneven p orbitals, which aren't counted, often outweigh it.", "At Rb, Mn and S, a coarser mesh of k-points may change the gradient by up to a quarter, or by 0.04 × 10²¹ V/m² where it is small.", "Where the asymmetry is near 1, Vzz's sign and axis say little.", "The remaining notes are on the crystal's structure and ground state.", "The ground state's bands, in r²SCAN+rVV10, touch or overlap only slightly, and that functional can close a real gap."]}, "run_times": {"this_property": ["r²SCAN+rVV10 single point with electric field gradients, 2 runs (16 atoms, spin-polarised): 51 s (320 k-points) and 59 s (540 k-points) on 16 vCPUs (AMD EPYC).", "r²SCAN+rVV10 single point (16 atoms, 320 k-points, spin-polarised): 70 s on 16 vCPUs (AMD EPYC).", "Together these used 48 vCPU-minutes."]}}